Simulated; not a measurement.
{"formula": "La6Ge2Sb3Te", "space_group": "C2/m", "property": "Mössbauer parameters", "of": {"nucleus": "121Sb"}, "method": {"name": "r²SCAN+rVV10", "program": "dft", "known_error": "In our tests its isomer shifts missed 16 measured ones by 0.5 mm/s on average, and its quadrupole couplings missed 83 measured ones of various elements, three of them Sb's, by 10% in the median."}, "notes": ["The parameters are for atoms at rest. Velocities are for the γ ray of 37.13 keV. The coupling is eQVzz, for the ground level's tabulated quadrupole moment Q of −543 mb (Stone, IAEA, INDC(NDS)-0833, 2021). A site's number counts its element's sites in the structure's order.", "The isomer shift is against InSb, from the density at the nucleus by a straight line that is fitted to the measured shifts of 16 sites. In our tests that line put InSb itself at +0.47 mm/s, and not at zero. How well it ranks similar crystals hasn't been tested.", "Spin–orbit coupling is left out, which can move the gradients at and beside Sb and Te. In our tests it moved some heavy elements' by next to nothing, and Bi's in Bi₂Se₃ by over half."], "caution": "Some of these results are doubtful; see the notes after them.", "structure": {"cell": {"a": 19.819, "b": 4.527, "c": 9.124, "beta": 103.19}, "sites": [["La", "4i", 0.1695, 0, 0.5954], ["La", "4i", 0.1701, 0, 0.077], ["La", "4i", 0.494, 0, 0.2417], ["Ge", "4i", 0.3337, 0, 0.1679], ["Sb", "2a", 0, 0, 0], ["Sb", "4i", 0.3373, 0, 0.6663], ["Te", "2c", 0, 0, 0.5]], "relaxed_in": "r²SCAN+rVV10", "starting_structure": "a calculated one from the Alexandria database"}, "values": {"sites": {"Sb1": {"isomer_shift_mm_per_s": 1.0, "quadrupole_coupling_mm_per_s": -1.55, "Vzz_1e21_V_per_m2": 3.53, "asymmetry": 0.41, "Vzz_axis": "towards a neighbouring La"}, "Sb2": {"isomer_shift_mm_per_s": 0.84, "quadrupole_coupling_mm_per_s": 0.94, "Vzz_1e21_V_per_m2": -2.15, "asymmetry": 0.06, "Vzz_axis": "towards a neighbouring La"}}, "mean_isomer_shift_mm_per_s": 0.89}, "ground_state": {"method": "r²SCAN+rVV10", "program": "dft", "energy_above_hull_meV_per_atom": 61, "magnetic_order": "none"}, "notes_on_the_results": {"notes": ["At Sb2, a coarser mesh of k-points changes the quadrupole coupling by 0.11 mm/s.", "By Löwdin's projections, Sb1's valence shell holds 1.53 s and 3.87 p electrons, of which the p orbital along the axis of Vzz holds 1.28 electrons, and the two across it 1.29 each on average; Sb2's valence shell holds 1.56 s and 3.85 p electrons, of which the p orbital along the axis of Vzz holds 1.29 electrons, and the two across it 1.28 each on average. These counts move charge from anions to cations, so they compare only between sites with like neighbours, and to about 0.03 electron. In our tests an imbalance of under 0.2 electron followed the gradient poorly. In a few test crystals an s electron was worth about −19 mm/s of shift, and a p electron +1."]}, "run_times": {"this_property": ["r²SCAN+rVV10 single point with electric field gradients, 2 runs (12 atoms): 23 s (240 k-points) and 40 s (576 k-points) on 16 vCPUs (AMD EPYC).", "r²SCAN+rVV10 single point (12 atoms, 240 k-points): 36 s on 16 vCPUs (AMD EPYC).", "Together these used 26 vCPU-minutes."]}}